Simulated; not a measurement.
{"material": "MoN on CdTe(001)", "family": "semiconductors under one contact", "design": {"semiconductor": "CdTe", "face": "(001)", "contact": "MoN"}, "name": "MoN on CdTe(001)", "semiconductor": "CdTe", "semiconductor_face": "(001)", "contact": "MoN", "contact_structure": "rock salt", "contact_space_group": "Fm-3m", "spin": "none, so any magnetic order is left out", "terminating_element": null, "segregated_element": null, "method": "Periodic cells of alternating semiconductor and contact, each with two interfaces and its own orientation of the contact, which takes the strain. The learned potential PET-MAD chose each cell's endings and arrangement. Our DFT code then relaxed all but the semiconductor's middle in r²SCAN (PAW, 480 eV). A barrier joins r²SCAN's Fermi level to the bulk's HSE06 band edges through the electrostatic potential in that middle, with spin–orbit coupling in the valence edge. It and the interface energy are means of the cell's two interfaces. The interface energy is against the bulk semiconductor and a bulk supercell of the strained contact that is free to distort, at the chemical potentials given, which are in the middle of any range that is left free, and against the pure element for any added atoms. That supercell has the area in which the cell was searched, and is at least 8 Å thick. The interface energy with no reservoir has each cell at the potentials that favour it least, of those that the two crystals allow. A relaxation has settled once its forces are under 0.12 eV/Å and the next step promises under 0.03 eV, or once they are under 0.35 eV/Å and two steps have gained under 0.03 eV.", "check_against_measurements": {"summary": "The calculated electron barriers were compared with 84 published values, for cleanly laid metals and a few silicides on 16 semiconductors, and their difference between two semiconductors under one contact was 0.42 eV off (root mean square), or 0.38 eV without two partly finished cases. Diamond, SiC, GaN and ZnO were then set aside, as their barriers had been 0.6 to 1.2 eV off in separate checks of changing the contact, and on the other eleven it was 0.30 eV off, against 0.58 eV for predicting none, with barriers that were 0.16 eV too low on average, and nearly 0.4 eV on ZnS, ZnTe and CdTe. The difference between two contacts on one III–V crystal was worse than predicting none, and so was that between two nitrides or other such compounds on Si or Ge. On Ge, counting a later comparison, six of the seven contacts that were calculated under 0.35 eV measure 0.49 to 0.60. The ordered alloys, InAs, GaSb, AlSb, AlP, BP, BAs, BeTe, CdSe, the polar faces of CdS, compound contacts on any of these but Si and Ge, hole barriers, interface energies and the effect of changing the face are unchecked.", "properties": {"electron barrier": {"bar": "missed, with an error in a change of 0.42 eV, against a bar of 0.40 and 1.50 for predicting no change, once two partly finished cases are counted", "least_change_taken_as_resolved": "0.45 eV"}}, "failed": {"a barrier's change between two contacts on one III–V crystal": "an error in a change of 0.22 eV, against a bar of 0.40 and 0.17 for predicting no change", "a barrier's change between two nitrides or other such compounds on Si or Ge": "an error in a change of 0.36 eV, against a bar of 0.40 and 0.26 for predicting no change"}}, "notes": ["every interface is clean and at 0 K; the search lets the outer 3 to 4 Å of each crystal mix, which for a reactive metal can take up most or all of the contact, as that may be only 11 Å thick", "the search is short and can miss the lowest arrangement, and the barriers have no image lowering or band bending", "the k-mesh is shifted to leave out the zone's centre, so states at a band's very edge aren't sampled; a negative barrier means that the Fermi level lies in the band, and its size is rough", "VASP supplied the band edges' small steps from the k-mesh to the true extrema, and the spin–orbit shift"], "caution": "Some of these results are doubtful; see the notes after them.", "electron_barrier_eV": 0.48, "hole_barrier_eV": 0.76, "hse06_band_gap_eV": 1.24, "interface_energy_J_per_m2": 0.79, "interface_energy_with_no_reservoir_J_per_m2": 1.05, "values_are": "means over the cells", "cells_without_a_result": 0, "barrier_standard_error_eV": 0.19, "barrier_standard_error_is": "from the difference between a cell's two interfaces", "chemical_potentials_against_the_elements_eV": {"Cd": -0.57, "Te": -0.57, "Mo": -0.08, "N": -0.08}, "cells": [{"contact_face": "(100)", "contact_strains_percent": [1.2, 1.2], "area_angstrom2": 86.1, "formula": "Cd28Mo62N64Te33", "electron_barrier_eV": 0.45, "hole_barrier_eV": 0.79, "interface_energy_J_per_m2": 1.25, "rough_electron_barriers_at_the_semiconductors_upper_and_lower_faces_from_the_field_in_its_middle_eV": [0.15, 0.75], "k_mesh": [4, 4, 1], "largest_force_eV_per_angstrom": 0.103, "relaxation_settled": true, "thickest_mixed_layer_angstrom": 0.0, "contact_atoms": 126, "contact_atoms_over_3.6_angstrom_from_the_semiconductors": 96, "structure_from_the_learned_potential": {"lattice_angstrom": [[9.278, 0.0, 0.0], [0.0, 9.278, 0.0], [-3.11, 3.683, 40.915]], "species": ["N", "N", "N", "N", "N", "N", "N", "N", "N", "Mo", "Mo", "Mo", "Mo", "Mo", "Mo", "Mo", "Mo", "Mo", "N", "Mo", "Mo", "Mo", "Mo", "N", "Mo", "Mo", "N", "Mo", "N", "Mo", "N", "N", "N", "N", "N", "Te", "Te", "Te", "Te", "Te", "Cd", "Cd", "Cd", "Cd", "Te", "Te", "Te", "Te", "Cd", "Cd", "Cd", "Cd", "Te", "Te", "Te", "Te", "Cd", "Cd", "Cd", "Cd", "Te", "Te", "Te", "Te", "Cd", "Cd", "Cd", "Cd", "Te", "Te", "Te", "Te", "Cd", "Cd", "Cd", "Cd", "Te", "Te", "Te", "Te", "Cd", "Cd", "Cd", "Cd", "Te", "Te", "Te", "Te", "Cd", "Cd", "Cd", "Cd", "Te", "Te", "Te", "Te", "N", "Mo", "N", "N", "N", "N", "N", "N", "N", "Mo", "Mo", "N", "Mo", "Mo", "N", "Mo", "Mo", "Mo", "Mo", "Mo", "Mo", "Mo", "Mo", "Mo", "Mo", "Mo", "Mo", "Mo", "N", "N", "N", "N", "N", "N", "N", "N", "N", "Mo", "Mo", "Mo", "Mo", "Mo", "Mo", "Mo", "Mo", "Mo", "N", "N", "N", "N", "N", "N", "N", "N", "N", "Mo", "Mo", "Mo", "Mo", "Mo", "Mo", "Mo", "Mo", "Mo", "N", "N", "N", "N", "N", "N", "N", "N", "N", "Mo", "Mo", "Mo", "Mo", "Mo", "Mo", "Mo", "Mo", "Mo", "N", "N", "N", "N", "N", "N", "N", "N", "N"], "cartesian_positions_angstrom": [[2.959, 3.439, -16.347], [3.192, 6.372, -16.26], [2.818, 0.489, -16.189], [9.122, 3.601, -16.199], [5.853, 6.678, -16.141], [9.18, 6.612, -16.304], [6.224, 3.264, -16.183], [6.117, 0.417, -16.249], [-0.027, 0.179, -16.175], [1.405, 5.017, -16.321], [1.284, 1.983, -16.299], [1.636, 7.896, -16.161], [7.58, 8.035, -16.157], [4.458, 8.229, -16.195], [7.647, 5.111, -16.182], [4.666, 4.756, -16.118], [4.537, 1.963, -16.131], [7.852, 1.878, -16.052], [1.834, 5.045, -14.326], [9.275, 0.668, -14.212], [3.144, 6.796, -14.24], [6.44, 6.55, -14.186], [3.296, 0.623, -14.2], [1.632, 8.311, -14.197], [3.208, 3.372, -14.231], [0.527, 6.552, -14.211], [1.6, 1.99, -14.234], [6.453, 3.913, -14.151], [8.001, 5.26, -14.168], [6.619, 0.428, -14.154], [4.696, 5.087, -14.092], [7.939, 8.082, -14.084], [7.77, 2.12, -14.036], [4.699, 8.266, -14.076], [4.852, 1.967, -14.05], [1.938, 6.573, -11.673], [6.766, 4.968, -11.548], [2.479, 3.582, -11.454], [2.55, 0.564, -11.384], [6.905, 0.624, -11.364], [9.13, 4.584, -10.028], [9.252, 0.008, -9.974], [4.685, 4.385, -9.774], [4.8, 9.162, -9.712], [9.244, 6.957, -8.306], [9.338, 2.35, -8.254], [4.583, 6.812, -8.207], [4.716, 2.2, -8.019], [7.098, 2.326, -6.527], [6.948, 6.956, -6.592], [2.324, 2.331, -6.54], [2.248, 6.962, -6.578], [6.959, 4.639, -4.92], [6.959, 9.278, -4.92], [2.32, 4.639, -4.92], [2.32, 9.278, -4.92], [0.0, 0.0, -3.28], [0.0, 4.639, -3.28], [4.639, 0.0, -3.28], [4.639, 4.639, -3.28], [0.0, 2.32, -1.64], [0.0, 6.959, -1.64], [4.639, 2.32, -1.64], [4.639, 6.959, -1.64], [2.32, 6.959, 0.0], [2.32, 2.32, 0.0], [6.959, 6.959, 0.0], [6.959, 2.32, 0.0], [2.32, 9.278, 1.64], [2.32, 4.639, 1.64], [6.959, 9.278, 1.64], [6.959, 4.639, 1.64], [4.639, 4.639, 3.28], [4.639, 0.0, 3.28], [9.278, 4.639, 3.28], [9.278, 0.0, 3.28], [4.639, 6.959, 4.92], [4.639, 2.32, 4.92], [9.278, 6.959, 4.92], [9.278, 2.32, 4.92], [6.954, 2.38, 6.546], [6.941, 6.855, 6.594], [2.324, 2.292, 6.539], [2.325, 6.974, 6.51], [2.623, 9.263, 8.114], [7.034, 0.012, 8.116], [2.135, 4.652, 8.159], [6.764, 4.576, 8.404], [0.187, 9.083, 9.468], [4.305, 4.902, 9.92], [9.143, 4.681, 9.95], [4.975, 0.262, 10.032], [0.407, 2.056, 11.29], [0.356, 7.033, 11.349], [3.187, 2.294, 11.363], [4.75, 7.199, 11.545], [6.3, 1.338, 11.806], [6.332, 1.292, 13.495], [1.668, 9.021, 14.057], [4.655, 9.292, 13.977], [7.772, 9.168, 14.043], [7.707, 6.127, 14.018], [7.818, 2.811, 14.124], [4.866, 2.985, 14.068], [1.769, 6.043, 14.107], [0.222, 7.396, 14.101], [6.174, 7.708, 14.131], [4.769, 5.857, 14.222], [3.169, 1.643, 14.131], [3.555, 7.529, 14.138], [1.522, 3.087, 14.107], [0.395, 1.365, 14.156], [0.071, 4.71, 14.221], [3.312, 4.341, 14.258], [6.614, 4.415, 14.291], [4.751, 8.886, 16.002], [1.456, 8.934, 16.189], [4.469, 2.849, 16.117], [1.311, 6.02, 16.16], [7.854, 5.809, 16.094], [1.634, 2.603, 16.105], [7.434, 9.08, 16.134], [4.497, 5.781, 16.296], [7.626, 2.713, 16.272], [9.119, 1.231, 16.172], [6.142, 7.256, 16.212], [9.259, 4.175, 16.219], [2.989, 7.475, 16.207], [3.106, 1.061, 16.244], [6.084, 4.376, 16.241], [2.704, 4.498, 16.194], [8.933, 7.643, 16.114], [5.918, 1.385, 16.126], [6.198, 7.51, 18.426], [6.634, 4.258, 18.299], [6.417, 1.259, 18.115], [3.51, 7.351, 18.307], [3.316, 4.234, 18.159], [3.168, 1.366, 18.429], [0.22, 7.558, 18.105], [0.038, 4.42, 18.431], [0.383, 1.098, 18.261], [1.86, 8.846, 18.424], [1.64, 5.964, 18.316], [1.564, 2.951, 18.273], [7.874, 9.03, 18.294], [7.806, 6.076, 18.245], [8.003, 2.634, 18.46], [4.685, 9.13, 18.23], [4.878, 5.719, 18.456], [4.846, 2.837, 18.313], [4.725, 5.398, 20.639], [4.473, 2.637, 20.419], [4.812, 8.639, 20.279], [1.384, 5.732, 20.429], [1.72, 2.436, 20.309], [1.665, 8.507, 20.619], [7.937, 5.558, 20.272], [7.823, 2.314, 20.638], [7.55, 8.829, 20.406], [-0.136, 7.374, 20.32], [0.039, 3.986, 20.535], [0.098, 0.913, 20.409], [6.208, 7.063, 20.506], [6.312, 4.027, 20.436], [6.034, 1.178, 20.343], [3.213, 7.101, 20.441], [2.929, 4.261, 20.356], [3.141, 0.9, 20.554], [3.422, 4.129, 22.459], [3.303, 0.902, 22.785], [3.146, 7.439, 22.635], [0.228, 4.028, 22.73], [0.085, 1.288, 22.561], [0.33, 7.205, 22.407], [6.194, 4.322, 22.608], [6.501, 1.016, 22.456], [6.425, 7.15, 22.703], [7.924, 5.702, 22.449], [7.683, 2.836, 22.634], [7.971, 8.704, 22.499], [4.602, 5.926, 22.641], [4.811, 2.498, 22.574], [4.84, 8.81, 22.47], [1.753, 5.612, 22.587], [1.787, 2.649, 22.514], [1.496, 9.011, 22.628]]}, "structure_relaxed_in_r2scan": {"lattice_angstrom": [[9.278, 0.0, 0.0], [0.0, 9.278, 0.0], [-3.058, 3.636, 40.977]], "species": ["N", "N", "N", "N", "N", "N", "N", "N", "N", "Mo", "Mo", "Mo", "Mo", "Mo", "Mo", "Mo", "Mo", "Mo", "N", "Mo", "Mo", "Mo", "Mo", "N", "Mo", "Mo", "N", "Mo", "N", "Mo", "N", "N", "N", "N", "N", "Te", "Te", "Te", "Te", "Te", "Cd", "Cd", "Cd", "Cd", "Te", "Te", "Te", "Te", "Cd", "Cd", "Cd", "Cd", "Te", "Te", "Te", "Te", "Cd", "Cd", "Cd", "Cd", "Te", "Te", "Te", "Te", "Cd", "Cd", "Cd", "Cd", "Te", "Te", "Te", "Te", "Cd", "Cd", "Cd", "Cd", "Te", "Te", "Te", "Te", "Cd", "Cd", "Cd", "Cd", "Te", "Te", "Te", "Te", "Cd", "Cd", "Cd", "Cd", "Te", "Te", "Te", "Te", "N", "Mo", "N", "N", "N", "N", "N", "N", "N", "Mo", "Mo", "N", "Mo", "Mo", "N", "Mo", "Mo", "Mo", "Mo", "Mo", "Mo", "Mo", "Mo", "Mo", "Mo", "Mo", "Mo", "Mo", "N", "N", "N", "N", "N", "N", "N", "N", "N", "Mo", "Mo", "Mo", "Mo", "Mo", "Mo", "Mo", "Mo", "Mo", "N", "N", "N", "N", "N", "N", "N", "N", "N", "Mo", "Mo", "Mo", "Mo", "Mo", "Mo", "Mo", "Mo", "Mo", "N", "N", "N", "N", "N", "N", "N", "N", "N", "Mo", "Mo", "Mo", "Mo", "Mo", "Mo", "Mo", "Mo", "Mo", "N", "N", "N", "N", "N", "N", "N", "N", "N"], "cartesian_positions_angstrom": [[3.033, 3.501, -16.414], [3.211, 6.539, -16.269], [2.868, 0.642, -16.274], [9.167, 3.682, -16.166], [5.824, 6.839, -16.147], [9.25, 6.702, -16.443], [6.25, 3.509, -16.321], [6.202, 0.498, -16.349], [0.01, 0.305, -16.206], [1.415, 5.151, -16.247], [1.208, 2.062, -16.367], [1.589, 7.947, -16.038], [7.554, 8.026, -16.179], [4.418, 8.314, -16.302], [7.686, 5.089, -16.063], [4.636, 4.767, -15.945], [4.518, 2.036, -16.033], [7.801, 1.927, -16.002], [1.838, 5.136, -14.256], [9.128, 0.724, -14.202], [3.035, 6.903, -14.176], [6.388, 6.515, -14.174], [3.219, 0.818, -14.191], [1.584, 8.483, -14.136], [3.138, 3.472, -14.172], [0.48, 6.658, -14.124], [1.534, 2.023, -14.281], [6.401, 3.959, -14.057], [8.023, 5.315, -14.128], [6.544, 0.501, -14.181], [4.644, 5.248, -14.003], [7.872, 8.126, -14.102], [7.71, 2.223, -14.033], [4.592, 8.38, -14.166], [4.87, 2.104, -14.008], [1.955, 6.746, -11.632], [6.703, 5.107, -11.504], [2.419, 3.685, -11.4], [2.522, 0.658, -11.342], [6.968, 0.759, -11.372], [9.097, 4.485, -10.092], [9.247, -0.062, -9.964], [4.612, 4.456, -9.746], [4.813, 9.207, -9.792], [9.233, 6.875, -8.313], [9.31, 2.3, -8.238], [4.571, 6.887, -8.21], [4.721, 2.228, -8.039], [7.074, 2.326, -6.527], [6.943, 6.959, -6.606], [2.322, 2.329, -6.565], [2.23, 6.965, -6.589], [6.959, 4.639, -4.92], [6.959, 9.278, -4.92], [2.32, 4.639, -4.92], [2.32, 9.278, -4.92], [0.0, 0.0, -3.28], [0.0, 4.639, -3.28], [4.639, 0.0, -3.28], [4.639, 4.639, -3.28], [0.0, 2.32, -1.64], [0.0, 6.959, -1.64], [4.639, 2.32, -1.64], [4.639, 6.959, -1.64], [2.32, 6.959, 0.0], [2.32, 2.32, 0.0], [6.959, 6.959, 0.0], [6.959, 2.32, 0.0], [2.32, 9.278, 1.64], [2.32, 4.639, 1.64], [6.959, 9.278, 1.64], [6.959, 4.639, 1.64], [4.639, 4.639, 3.28], [4.639, 0.0, 3.28], [9.278, 4.639, 3.28], [9.278, 0.0, 3.28], [4.639, 6.959, 4.92], [4.639, 2.32, 4.92], [9.278, 6.959, 4.92], [9.278, 2.32, 4.92], [6.959, 2.345, 6.547], [6.943, 6.903, 6.594], [2.324, 2.242, 6.549], [2.321, 6.967, 6.521], [2.58, 9.233, 8.161], [7.03, 0.018, 8.183], [2.144, 4.623, 8.139], [6.755, 4.592, 8.349], [0.156, 8.942, 9.592], [4.309, 5.109, 9.85], [9.103, 4.614, 9.906], [4.924, 0.364, 10.064], [0.45, 2.007, 11.288], [0.703, 6.825, 11.349], [3.228, 2.409, 11.401], [4.873, 7.286, 11.559], [6.417, 1.619, 11.796], [6.48, 1.609, 13.468], [1.666, 9.038, 14.096], [4.758, 9.344, 13.979], [7.768, 9.239, 14.036], [7.77, 6.138, 13.995], [8.041, 2.93, 14.145], [4.919, 2.984, 14.05], [1.892, 6.03, 14.17], [0.306, 7.365, 14.116], [6.216, 7.71, 14.14], [4.773, 5.877, 14.258], [3.234, 1.647, 14.142], [3.609, 7.574, 14.122], [1.576, 3.066, 14.072], [0.266, 1.37, 14.115], [0.177, 4.751, 14.183], [3.319, 4.309, 14.246], [6.592, 4.372, 14.263], [4.766, 8.865, 15.945], [1.489, 8.972, 16.258], [4.558, 2.907, 16.074], [1.374, 5.97, 16.157], [7.923, 5.75, 16.011], [1.555, 2.476, 16.017], [7.443, 9.065, 16.079], [4.51, 5.74, 16.371], [7.675, 2.748, 16.318], [9.143, 1.258, 16.285], [6.208, 7.317, 16.247], [9.388, 4.231, 16.254], [3.063, 7.502, 16.261], [3.201, 1.217, 16.307], [6.14, 4.446, 16.278], [2.82, 4.486, 16.207], [8.971, 7.686, 16.101], [5.995, 1.428, 16.057], [6.22, 7.491, 18.484], [6.7, 4.243, 18.368], [6.44, 1.266, 18.042], [3.55, 7.296, 18.323], [3.337, 4.174, 18.234], [3.27, 1.405, 18.479], [0.277, 7.588, 18.101], [0.074, 4.392, 18.486], [0.337, 0.984, 18.352], [1.927, 8.833, 18.432], [1.653, 5.891, 18.348], [1.621, 2.808, 18.253], [7.856, 8.98, 18.311], [7.886, 5.997, 18.245], [8.043, 2.588, 18.481], [4.752, 9.049, 18.223], [4.935, 5.675, 18.491], [4.931, 2.817, 18.314], [4.789, 5.382, 20.685], [4.527, 2.643, 20.392], [4.774, 8.579, 20.291], [1.386, 5.69, 20.48], [1.734, 2.36, 20.297], [1.724, 8.529, 20.686], [7.932, 5.536, 20.292], [7.849, 2.249, 20.701], [7.606, 8.82, 20.422], [-0.076, 7.358, 20.333], [0.078, 3.949, 20.544], [0.17, 0.863, 20.517], [6.284, 7.062, 20.543], [6.361, 3.959, 20.472], [6.082, 1.135, 20.32], [3.22, 7.022, 20.436], [2.953, 4.24, 20.396], [3.251, 0.91, 20.566], [3.512, 4.136, 22.476], [3.372, 0.865, 22.905], [3.202, 7.462, 22.571], [0.267, 4.025, 22.716], [0.155, 1.328, 22.636], [0.345, 7.186, 22.396], [6.209, 4.296, 22.632], [6.474, 0.927, 22.413], [6.51, 7.358, 22.786], [7.884, 5.705, 22.474], [7.74, 2.732, 22.714], [8.077, 8.78, 22.571], [4.689, 5.889, 22.684], [4.833, 2.489, 22.57], [4.876, 8.738, 22.454], [1.755, 5.613, 22.638], [1.832, 2.617, 22.496], [1.582, 8.946, 22.726]]}}, {"contact_face": "(100)", "contact_strains_percent": [-4.0, -4.0], "area_angstrom2": 43.0, "formula": "Cd14Mo28N30Te16", "electron_barrier_eV": 0.52, "hole_barrier_eV": 0.73, "interface_energy_J_per_m2": 0.33, "rough_electron_barriers_at_the_semiconductors_upper_and_lower_faces_from_the_field_in_its_middle_eV": [0.28, 0.75], "k_mesh": [4, 4, 1], "largest_force_eV_per_angstrom": 0.114, "relaxation_settled": true, "thickest_mixed_layer_angstrom": 0.0, "contact_atoms": 58, "contact_atoms_over_3.6_angstrom_from_the_semiconductors": 42, "structure_from_the_learned_potential": {"lattice_angstrom": [[4.639, 4.639, 0.0], [-4.639, 4.639, 0.0], [-0.846, 2.207, 39.882]], "species": ["N", "N", "N", "N", "N", "Mo", "Mo", "Mo", "Mo", "Mo", "N", "Mo", "Mo", "Mo", "Mo", "N", "N", "N", "N", "Te", "Te", "Cd", "Cd", "Te", "Te", "Cd", "Cd", "Te", "Te", "Cd", "Cd", "Te", "Te", "Cd", "Cd", "Te", "Te", "Cd", "Cd", "Te", "Te", "Cd", "Cd", "Te", "Te", "Cd", "Cd", "Te", "Te", "Mo", "N", "N", "N", "Mo", "N", "Mo", "N", "Mo", "Mo", "Mo", "Mo", "Mo", "Mo", "N", "N", "N", "N", "N", "Mo", "Mo", "Mo", "Mo", "Mo", "N", "N", "N", "N", "N", "Mo", "Mo", "Mo", "Mo", "Mo", "N", "N", "N", "N", "N"], "cartesian_positions_angstrom": [[2.725, 6.158, -16.687], [-3.843, 5.317, -16.88], [-1.022, 4.287, -16.628], [1.697, 3.326, -16.799], [-0.202, 7.154, -16.407], [-2.105, 6.161, -15.996], [3.597, 4.397, -15.941], [-2.91, 3.523, -16.071], [0.93, 5.124, -16.017], [-0.06, 2.389, -15.938], [-2.003, 6.195, -13.995], [1.776, 3.421, -13.981], [-1.172, 4.366, -14.015], [-3.806, 5.111, -14.0], [2.444, 6.086, -13.974], [3.59, 4.285, -13.951], [-2.992, 3.292, -13.967], [0.663, 5.214, -13.924], [-0.18, 2.42, -13.866], [2.188, 4.75, -11.472], [-2.246, 4.79, -11.419], [-0.048, 9.114, -9.989], [-0.018, 4.693, -9.673], [0.017, 2.228, -8.283], [0.007, 7.014, -8.099], [-2.234, 2.322, -6.554], [2.264, 2.319, -6.547], [-2.32, 4.639, -4.92], [2.32, 4.639, -4.92], [4.639, 4.639, -3.28], [0.0, 4.639, -3.28], [0.0, 2.32, -1.64], [0.0, 6.959, -1.64], [2.32, 6.959, 0.0], [2.32, 2.32, 0.0], [-2.32, 4.639, 1.64], [2.32, 4.639, 1.64], [4.639, 4.639, 3.28], [0.0, 4.639, 3.28], [0.0, 2.32, 4.92], [0.0, 6.959, 4.92], [2.316, 6.94, 6.557], [2.325, 2.314, 6.518], [-2.245, 4.656, 8.191], [2.235, 4.6, 8.206], [0.004, 0.073, 9.654], [-0.015, 4.611, 9.986], [0.227, 7.099, 11.356], [-0.321, 2.189, 11.516], [2.179, 6.883, 13.436], [-3.256, 4.027, 13.849], [-2.279, 6.814, 14.015], [0.575, 5.733, 13.956], [-0.398, 7.526, 14.061], [3.245, 4.923, 14.117], [0.542, 1.298, 14.135], [-0.666, 2.974, 14.299], [1.212, 3.865, 14.287], [-3.17, 3.96, 15.878], [3.587, 4.854, 16.079], [0.689, 5.982, 16.054], [-2.164, 6.634, 16.181], [-0.226, 2.889, 16.257], [1.616, 4.015, 16.25], [-1.238, 4.839, 16.458], [2.533, 6.692, 16.656], [0.673, 1.052, 16.941], [-0.232, 7.744, 16.809], [0.772, 1.103, 19.034], [-0.205, 7.581, 18.952], [-1.118, 5.032, 18.933], [-2.279, 2.001, 18.891], [1.466, 3.967, 18.971], [0.653, 5.708, 18.148], [-0.328, 2.956, 18.645], [3.49, 4.815, 18.97], [-2.112, 6.819, 18.386], [-2.945, 3.929, 18.826], [3.789, 4.673, 21.033], [-1.894, 6.597, 21.083], [-2.998, 3.716, 20.981], [0.748, 5.722, 20.962], [-0.008, 2.794, 20.887], [-1.079, 4.62, 20.964], [-1.924, 1.9, 20.976], [1.798, 3.892, 20.989], [0.911, 1.006, 21.584], [-0.117, 7.516, 21.752]]}, "structure_relaxed_in_r2scan": {"lattice_angstrom": [[4.639, 4.639, 0.0], [-4.639, 4.639, 0.0], [-0.976, 1.872, 39.718]], "species": ["N", "N", "N", "N", "N", "Mo", "Mo", "Mo", "Mo", "Mo", "N", "Mo", "Mo", "Mo", "Mo", "N", "N", "N", "N", "Te", "Te", "Cd", "Cd", "Te", "Te", "Cd", "Cd", "Te", "Te", "Cd", "Cd", "Te", "Te", "Cd", "Cd", "Te", "Te", "Cd", "Cd", "Te", "Te", "Cd", "Cd", "Te", "Te", "Cd", "Cd", "Te", "Te", "Mo", "N", "N", "N", "Mo", "N", "Mo", "N", "Mo", "Mo", "Mo", "Mo", "Mo", "Mo", "N", "N", "N", "N", "N", "Mo", "Mo", "Mo", "Mo", "Mo", "N", "N", "N", "N", "N", "Mo", "Mo", "Mo", "Mo", "Mo", "N", "N", "N", "N", "N"], "cartesian_positions_angstrom": [[2.702, 6.431, -16.418], [-3.789, 5.579, -16.8], [-1.087, 4.602, -16.68], [1.668, 3.578, -16.752], [-0.15, 7.425, -16.458], [-2.06, 6.367, -15.897], [3.517, 4.574, -15.89], [-2.873, 3.818, -15.913], [0.904, 5.386, -16.009], [-0.019, 2.681, -15.928], [-2.049, 6.484, -13.927], [1.684, 3.698, -13.94], [-1.09, 4.67, -13.909], [-3.848, 5.432, -13.938], [2.415, 6.352, -14.032], [3.547, 4.566, -13.934], [-3.006, 3.647, -13.953], [0.638, 5.586, -13.923], [-0.209, 2.691, -13.852], [2.206, 4.958, -11.393], [-2.224, 5.181, -11.292], [0.007, 8.962, -10.096], [0.017, 4.577, -9.612], [0.002, 2.13, -8.275], [-0.001, 6.965, -8.101], [-2.246, 2.329, -6.566], [2.247, 2.326, -6.564], [-2.32, 4.639, -4.92], [2.32, 4.639, -4.92], [4.639, 4.639, -3.28], [0.0, 4.639, -3.28], [0.0, 2.32, -1.64], [0.0, 6.959, -1.64], [2.32, 6.959, 0.0], [2.32, 2.32, 0.0], [-2.32, 4.639, 1.64], [2.32, 4.639, 1.64], [4.639, 4.639, 3.28], [0.0, 4.639, 3.28], [0.0, 2.32, 4.92], [0.0, 6.959, 4.92], [2.316, 6.912, 6.568], [2.321, 2.347, 6.53], [-2.234, 4.656, 8.145], [2.289, 4.604, 8.24], [0.085, 0.104, 9.71], [-0.027, 4.638, 9.947], [0.256, 7.073, 11.358], [-0.364, 2.25, 11.468], [2.044, 6.79, 13.586], [-3.381, 4.063, 13.703], [-2.453, 6.769, 14.114], [0.228, 5.744, 13.99], [-0.532, 7.585, 14.007], [3.071, 4.851, 13.981], [0.393, 1.216, 14.058], [-0.795, 2.984, 14.282], [1.026, 3.951, 14.257], [-3.262, 3.733, 15.682], [3.465, 4.852, 16.029], [0.636, 5.882, 16.015], [-2.477, 6.517, 16.059], [-0.356, 2.923, 16.219], [1.521, 3.925, 16.311], [-1.384, 4.899, 16.49], [2.409, 6.704, 16.681], [0.437, 1.114, 16.884], [-0.334, 7.734, 16.628], [0.458, 1.174, 18.967], [-0.324, 7.619, 18.82], [-1.286, 5.036, 18.857], [-2.389, 2.042, 18.868], [1.283, 3.935, 18.931], [0.547, 5.723, 18.167], [-0.526, 3.016, 18.55], [3.276, 4.78, 18.807], [-2.258, 6.809, 18.559], [-3.117, 3.994, 18.81], [3.656, 4.629, 20.904], [-2.0, 6.571, 20.868], [-3.115, 3.578, 20.825], [0.601, 5.595, 20.871], [-0.182, 2.792, 20.831], [-1.264, 4.605, 20.912], [-2.086, 1.808, 20.996], [1.676, 3.82, 20.921], [0.833, 0.962, 21.125], [-0.235, 7.447, 21.58]]}}], "notes_on_the_results": {"notes": ["in cells 1 and 2 the two interfaces together are rich in the semiconductor's anions, as the search could choose among a face's endings and add atoms; a real contact with fewer to draw on could have another barrier", "at this strain the contact's ideal crystal is unstable, and distorts in the cell as it does in the bulk; the interface energy is rough, since a thin film needn't distort just as that bulk does, and each 0.03 eV an atom between them is worth about 0.3 J/m², or 43% of the interface energy", "the search could add or remove atoms at the chemical potentials given, as if from a reservoir, and the interface energy includes what that gained; had the two crystals been their only source, with pure elements left over, the same cells would give 1.05 J/m², or less if those elements reacted in turn", "the learned potential has this contact's own cell up to 44% from r²SCAN's, so its choice of cells is less sure", "the calculated gap is 0.2 to 0.4 eV narrower than the measured one"]}, "run_times": ["structure search with the learned potential PET-MAD, 2 runs (88 to 187 atoms): 344 to 1,306 s each on 16 vCPUs (AMD EPYC).", "r²SCAN relaxation in our DFT code, 2 runs (88 to 187 atoms): 266 to 1,192 s each on 16 vCPUs (AMD EPYC).", "r²SCAN single point in our DFT code (187 atoms): 627 s on 60 vCPUs (AMD EPYC).", "r²SCAN single point in our DFT code (88 atoms): 131 s on 16 vCPUs (AMD EPYC).", "r²SCAN single points of the bulk references in our DFT code (2 atoms): 6 s on 16 vCPUs (AMD EPYC).", "relaxation of the strained bulk contact with the learned potential PET-MAD, 2 runs (2 atoms): 17 to 18 s each on 4 vCPUs (AMD EPYC).", "relaxations of a shaken bulk supercell with the learned potential PET-MAD, 2 runs (40 to 72 atoms): 44 to 114 s each on 16 vCPUs (AMD EPYC).", "r²SCAN relaxation of a bulk supercell of the contact in our DFT code, 2 runs (40 to 72 atoms): 58 to 237 s each on 16 vCPUs (AMD EPYC, Intel Xeon).", "r²SCAN single point of a bulk supercell of the contact in our DFT code, 4 runs (40 to 72 atoms): 52 to 79 s each on 16 vCPUs (AMD EPYC, Intel Xeon)."]}